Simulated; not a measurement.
{"formula": "ScPdGa3", "space_group": "Pm-3m", "property": "orbital make-up of the electronic states", "method": {"name": "r²SCAN, with Löwdin's projections of the states", "program": "our DFT code", "known_error": "In our tests on 61 crystals, our DFT code and VASP agreed within 0.05 eV on a centre and 1 point on a share nine times in ten, but another choice of orbitals often changes a share by 10 to 60% of itself, and typically moves a centre by 0.1 eV, or by 0.3 for an early metal's d and 0.7 for a metal's p."}, "notes": ["Our DFT code projects the states on free atoms' orbitals, made orthogonal by Löwdin's method, and our own script averages over energy, so counts and shares are approximate.", "A shell's centre is the mean energy of the middle 80% of its filled states, over all its element's atoms, and its marks are the means around their 10% and 90% points. Its count includes its share of the bonds, so a formally empty shell has one too.", "Energies are from the Fermi level, and states are counted down to −12 eV, or −17 for Sc 3d, Ga 4s and Ga 4p. A shell may have gaps between its marks, so its centre is a mean and needn't be a level. Weight in a distant band can pull a mark far out, and the centre too.", "Densities of states are of both spins, and are converged to about 5%, except beside narrow peaks and in dips. Those at the Fermi level are averaged over about 0.1 eV, so beside a steep edge they take in its tail.", "The rest of the states lies in shells that aren't named, such as most elements' outer s, or in no orbital, as between the atoms. Most metals' empty p shells aren't projected on, so their neighbours' counts and shares take in part of that weight.", "The d shell of Sc is wide enough to take in part of the neighbours' states, so its weight in the filled states and at the Fermi level can be too high."], "values": {"filled_shells": {"Sc 3d": {"electrons_per_atom": 2.0, "centre_eV": -2.31, "lower_mark_eV": -6.5, "upper_mark_eV": -0.4}, "Pd 4d": {"electrons_per_atom": 9.2, "centre_eV": -4.14, "lower_mark_eV": -5.8, "upper_mark_eV": -2.3}, "Ga 4s": {"electrons_per_atom": 1.1, "centre_eV": -6.87, "lower_mark_eV": -9.8, "upper_mark_eV": -2.0}, "Ga 4p": {"electrons_per_atom": 2.1, "centre_eV": -3.81, "lower_mark_eV": -8.2, "upper_mark_eV": -0.9}}, "states_at_the_fermi_level_per_eV_per_atom": 0.41, "mean_states_per_eV_per_atom_in_ranges_from_the_fermi_level": {"−1.5 to 0 eV": 0.37, "−0.3 to 0 eV": 0.31, "0 to 0.3 eV": 0.33, "0 to 1.5 eV": 0.46}, "shares_at_the_fermi_level_percent": {"Sc 3d": 38, "Ga 4p": 37, "Pd 4d": 15, "Ga 4s": 7, "the rest": 3}, "states_at_the_fermi_level_per_eV_per_atom_of_its_element": {"Sc 3d": 0.77, "Pd 4d": 0.31, "Ga 4s": 0.046, "Ga 4p": 0.25}}, "structure": {"cell": {"a": 6.286}, "sites": [["Sc", "3c", 0, 0.5, 0.5], ["Pd", "3d", 0.5, 0, 0], ["Ga", "1b", 0.5, 0.5, 0.5], ["Ga", "8g", 0.2193, 0.2193, 0.2193]], "relaxed_in": "r²SCAN", "starting_structure": "a calculated one, made by putting other elements into a structure from the Materials Project or the Crystallography Open Database and relaxing it with the learned potential PET-OMat"}, "ground_state": {"method": "r²SCAN", "program": "our DFT code", "energy_above_hull_meV_per_atom": 27, "magnetic_order": "none"}, "notes_on_the_results": {"notes": ["Within 1.5 eV of the Fermi level the density of states, per eV and atom and averaged over about 0.1 eV, is highest (0.91) at the upper end of that range. Within 1.5 eV of the Fermi level it is lowest (0.16) at +0.80 eV."]}, "run_times": {"this_property": ["Our DFT code, r²SCAN single point with density of states (15 atoms, 6×6×6 k-mesh, 11×11×11 k-mesh for the density of states): 15 s on 16 vCPUs (AMD EPYC)."]}}